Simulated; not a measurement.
{"material": "HfO2 with Lu on 6.25% of the cation sites and compensating vacancies on 1.56% of the O sites, as a (111) film at +2% biaxial strain", "series": ["HfO2 with 2 X on cation sites and 1 anion vacancy, in a cell of 32 formula units, as a (111) film at +2% strain: the element X changes", "Fluorite oxides with 2 Lu on cation sites and 1 anion vacancy, in a cell of 32 formula units, as a (111) film at +2% strain: the host changes", "HfO2 with 2 Lu on cation sites and 1 anion vacancy, in a cell of 32 formula units, as a (111) film: the strain changes"], "method": "Plane-wave PAW DFT in our DFT code, with static nuclei, in a neutral periodic cell of 32 formula units, Hf30Lu2O63. Structures were searched with the learned potential PET-MAD, which also proposed the steps, and relaxed on r²SCAN+rVV10's forces at the k-point (¼, ¼, ¼). Values in r²SCAN, PBEsol and LDA are each relaxed again in that functional, on its own lattice, and HSE06's are single points on the r²SCAN+rVV10 structures. Energies, gaps and charges are taken on four k-points that include Γ, after a search for lower electronic states, which also tries spin in the main method, and in the others if the gap is narrow. A gap is between the last filled and the first empty level there, a defect's included. The smooth cutoff is centred at 570 eV, or 510 eV in HSE06. The film is a bulk cell with no surfaces, whose plane is held at this strain from the same composition's stress-free polar phase (positive is tensile). It can stretch and shear out of that plane. The polar phase's long axis is a, its polar and spacer layers alternate along b, and its polar axis is c. Space groups are those of the pure oxides. The starting state was tested for a plateau by relaxing its atoms further, towards 0.001 eV/Å, and then its cell if they moved, and any fall of over 0.5 meV per formula unit was kept. The reversed states and any minimum on a route weren't tested so. The cations are in one fixed quasi-random arrangement. Coordinations are Hoppe's effective ones, with their weighted bond lengths. The dopants' and vacancies' sites aren't searched again in the reversed state, so it can differ in energy. Uniform reversal is a climbing elastic band on which the rows of anions along c are held in step, as is the ions' net shift along a and b. The atoms are otherwise free. A barrier is its top over the starting state. That top wasn't tested for a second unstable direction, so a lower way may lie beside it. The polarisation is half the charge that a reversal moves along c, by Berry phases. Those phases, and the images' and the reversed state's energies, are at (¼, ¼, ¼). The steepest slope is the field along c at which the band's own path would run downhill throughout. Nothing is relaxed in a field, so it only estimates the intrinsic coercive field. Real films switch by nuclei and moving walls, at lower fields. The free path holds no atoms, and its barrier depends on the cell's size. It was searched with PET-MAD, on which its way between the saddles rests. The other methods have only the saddle that is highest in the main one.", "known_errors": ["The checks against measurements give mean differences, for r²SCAN+rVV10 unless another method is named. Our marks were set beforehand. A value's is in brackets, and changes between compositions or stresses have to be within 50% of their size, with 80% going the right way.", "The polarisation by the tetragonal route, against spontaneous ones inferred from Y-doped HfO2 films: 12% off on 3 values (mark 20%). This met our marks.", "That polarisation, against √3 times the remanent one of (111) HfO2 films with Ce, Y or Zr: 2.1 times as large on 5 values (mark 20%); the changes are 46% off; 2 of 2 go the right way. This missed our marks. A remanent value counts only the part of a film that is polar and switches.", "The steepest slope of a uniform reversal's energy against its polarisation, on the route where it's least, against the coercive fields along c of (111) HfO2 films with Ce, Y or Zr: 7.7 times as large on 5 values (mark 50%). This missed our marks. Films switch by nuclei and moving walls.", "Barriers have no measured values. Other dopants weren't checked, nor the effects of vacancies or strain.", "VASP's r²SCAN+rVV10 differs by 4% on 22 barriers (of 74 meV per formula unit on average).", "In undoped crystals, on 24 barriers (of 106 meV per formula unit on average), the differences from the RPA are 5% for r²SCAN+rVV10, 7% for r²SCAN, 5% for PBEsol, 9% for LDA and 12% for HSE06.", "The free path is searched twice, the second time harder, and the lower sound one is kept. ", "Our DFT code warns that the Berry phases' mesh is coarse, but 2×2×4 k-points changed 15 polarisations by 0.3% at most.", "Another quasi-random arrangement of the dopants changed 48 uniform barriers by 11% on average, and 37 meV per formula unit at most."], "doubts": ["Some of these results are doubtful; see the notes after them."], "starting_state": {"r²SCAN+rVV10": {"a_b_c_A": [5.282, 5.071, 5.103], "angles_deg": [91.4, 91.4, 91.3], "volume_per_cation_site_A3": 34.14, "by_element": {"Lu": {"coordination": 6.3, "bond_A": 2.229, "bader_charge_e": 2.21}, "Hf": {"coordination": 6.6, "bond_A": 2.138, "bader_charge_e": 2.73}, "O": {"coordination": 3.4, "bond_A": 2.142, "bader_charge_e": -1.37}}, "mean_anion_shifts_from_fluorite_A": {"tetragonal_along_a": 0.35, "polar_along_c": 0.25, "antipolar_along_c": 0.254}, "mean_stress_in_the_plane_GPa": 6.7}, "gap_eV": {"r²SCAN+rVV10": 3.9, "HSE06": 5.05}}, "uniform_reversal": {"by the tetragonal structure": {"motion": "The threefold oxygens go back through their fluorite sites, and the same layers end polar.", "barrier_meV_per_formula_unit": {"r²SCAN+rVV10": 51.6, "r²SCAN": 49.3, "PBEsol": 47.9, "LDA": 47.6, "HSE06": 52.6}, "polarisation_uC_per_cm2": {"r²SCAN+rVV10": 44.5, "r²SCAN": 42.3, "PBEsol": 45.0, "LDA": 47.8}, "steepest_slope_as_a_field_there_and_back_MV_per_cm": {"r²SCAN+rVV10": [10.8, 11.4], "r²SCAN": [9.6, 10.5], "PBEsol": [10.0, 11.0], "LDA": [10.4, 12.1]}, "reversed_state's_energy_meV_per_formula_unit": {"r²SCAN+rVV10": 9.5, "r²SCAN": 9.6, "PBEsol": 8.8, "LDA": 8.7}, "r²SCAN+rVV10": {"band": "It began as a straight one by the undistorted tetragonal structure, since a band by way of the relaxed tetragonal minimum was higher.", "polarisation_normal_to_the_film_uC_per_cm2": 25.3, "anions'_mean_travel_against_the_cations_A": 0.498, "effective_charge_of_an_anion_over_that_travel_e": -1.93, "images": {"charge_switched_uC_per_cm2": [0.0, 6.1, 13.2, 22.2, 32.5, 41.8, 45.5, 51.4, 58.7, 68.7, 76.7, 83.1, 89.0], "energy_meV_per_formula_unit": [0.0, 6.2, 21.9, 37.6, 42.0, 40.2, 41.2, 47.9, 51.4, 46.1, 30.8, 15.9, 9.5], "largest_force_left_eV_per_A": 0.07}}, "top": {"r²SCAN+rVV10": {"a_b_c_A": [5.239, 5.096, 5.075], "angles_deg": [91.4, 92.2, 91.6], "volume_per_cation_site_A3": 33.82, "by_element": {"Lu": {"coordination": 6.6, "bond_A": 2.229, "bader_charge_e": 2.22}, "Hf": {"coordination": 6.2, "bond_A": 2.125, "bader_charge_e": 2.73}, "O": {"coordination": 3.2, "bond_A": 2.131, "bader_charge_e": -1.37}}, "mean_anion_shifts_from_fluorite_A": {"tetragonal_along_a": 0.297, "polar_along_c": -0.074, "antipolar_along_c": -0.082}, "mean_stress_in_the_plane_GPa": 3.3}, "gap_eV": {"r²SCAN+rVV10": 4.2, "HSE06": 5.4}}}, "with the layers changing roles": {"motion": "The spacer layers turn polar as the polar ones turn into spacers. Halfway is the Pbcn structure, or the tetragonal one where the antipolar shift vanishes.", "barrier_meV_per_formula_unit": {"r²SCAN+rVV10": 75.9, "r²SCAN": 50.7, "PBEsol": 73.7, "HSE06": 45.2}, "HSE06_along_the_band": {"about": "The r²SCAN+rVV10 top is image 7, where the start is 0. HSE06 was run on each inner image whose r²SCAN+rVV10 energy over the start is positive and exceeds 80% of HSE06's at that top, and its highest counts as its top. Its own path wasn't relaxed.", "energy_by_image_meV_per_formula_unit": {"2": 21.3, "3": 34.9, "4": 38.1, "5": 36.4, "6": 37.9, "7": 42.2, "8": 45.2, "9": 41.0, "10": 27.4}}, "another_way": "In r²SCAN+rVV10 this band keeps an antipolar shift halfway, as the Pbcn structure does. A second band to the same state, begun by the tetragonal structure, has a barrier of 44.7 meV per formula unit. So this route's other values aren't for the lowest way to that state. It's also under the other routes' barriers to reversal.", "polarisation_uC_per_cm2": {"r²SCAN+rVV10": 43.5, "r²SCAN": 41.3, "PBEsol": 44.0, "LDA": 46.8}, "steepest_slope_as_a_field_there_and_back_MV_per_cm": {"r²SCAN+rVV10": [15.9, 14.5], "r²SCAN": [12.0, 11.4], "PBEsol": [16.2, 13.9]}, "reversed_state's_energy_meV_per_formula_unit": {"r²SCAN+rVV10": 6.8, "r²SCAN": 5.3, "PBEsol": 6.8, "LDA": 8.9}, "no_field": "In LDA the band takes another way, or is too irregular for one.", "antipolar_shift_near_halfway_A": {"r²SCAN+rVV10": 0.31, "r²SCAN": 0.34, "PBEsol": 0.31, "LDA": 0.04}, "r²SCAN+rVV10": {"polarisation_normal_to_the_film_uC_per_cm2": 24.7, "anions'_mean_travel_against_the_cations_A": 0.487, "effective_charge_of_an_anion_over_that_travel_e": -1.93, "images": {"charge_switched_uC_per_cm2": [0.0, 6.9, 14.5, 22.2, 29.3, 35.6, 42.3, 49.4, 56.4, 64.2, 72.4, 80.2, 87.0], "energy_meV_per_formula_unit": [0.0, 10.0, 34.3, 56.6, 68.0, 72.0, 74.6, 76.0, 73.0, 61.0, 39.6, 16.5, 6.8], "largest_force_left_eV_per_A": 0.05}}, "top": {"r²SCAN+rVV10": {"a_b_c_A": [5.472, 5.028, 5.17], "angles_deg": [91.1, 88.6, 89.6], "volume_per_cation_site_A3": 35.54, "by_element": {"Lu": {"coordination": 5.6, "bond_A": 2.196, "bader_charge_e": 2.22}, "Hf": {"coordination": 5.7, "bond_A": 2.087, "bader_charge_e": 2.73}, "O": {"coordination": 2.9, "bond_A": 2.093, "bader_charge_e": -1.37}}, "mean_anion_shifts_from_fluorite_A": {"tetragonal_along_a": 0.461, "polar_along_c": -0.029, "antipolar_along_c": 0.3}, "mean_stress_in_the_plane_GPa": 1.8}, "gap_eV": {"r²SCAN+rVV10": 4.0, "HSE06": 5.17}}}, "across the cation planes": {"motion": "The threefold oxygens go on through a plane of cations, by the Pbcm structure. That moves charge the opposite way to the other two routes.", "barrier_meV_per_formula_unit": {"r²SCAN+rVV10": 179.4, "r²SCAN": 190.3, "PBEsol": 177.9, "LDA": 178.9, "HSE06": 205.4}, "polarisation_uC_per_cm2": {"r²SCAN+rVV10": 70.3, "r²SCAN": 71.7, "PBEsol": 69.9, "LDA": 69.4}, "steepest_slope_as_a_field_there_and_back_MV_per_cm": {"r²SCAN+rVV10": [20.4, 19.2], "r²SCAN": [20.6, 19.6], "PBEsol": [20.4, 19.3], "LDA": [21.8, 20.6]}, "reversed_state's_energy_meV_per_formula_unit": {"r²SCAN+rVV10": -3.3, "r²SCAN": -3.2, "PBEsol": -3.6, "LDA": -3.9}, "r²SCAN+rVV10": {"polarisation_normal_to_the_film_uC_per_cm2": 40.0, "anions'_mean_travel_against_the_cations_A": 0.749, "effective_charge_of_an_anion_over_that_travel_e": -2.03, "images": {"charge_switched_uC_per_cm2": [0.0, 7.6, 17.5, 31.0, 49.1, 68.4, 89.3, 107.5, 122.0, 132.9, 140.7], "energy_meV_per_formula_unit": [0.0, 9.2, 43.4, 100.9, 157.3, 179.0, 156.0, 103.1, 46.0, 7.7, -3.3], "largest_force_left_eV_per_A": 0.04}}, "top": {"r²SCAN+rVV10": {"a_b_c_A": [5.325, 5.016, 5.036], "angles_deg": [92.8, 91.6, 91.4], "volume_per_cation_site_A3": 33.56, "by_element": {"Lu": {"coordination": 5.7, "bond_A": 2.216, "bader_charge_e": 2.21}, "Hf": {"coordination": 6.1, "bond_A": 2.123, "bader_charge_e": 2.72}, "O": {"coordination": 3.1, "bond_A": 2.115, "bader_charge_e": -1.36}}, "mean_anion_shifts_from_fluorite_A": {"tetragonal_along_a": 0.344, "polar_along_c": 0.606, "antipolar_along_c": 0.605}, "mean_stress_in_the_plane_GPa": 7.4}, "gap_eV": {"r²SCAN+rVV10": 3.84, "HSE06": 4.89}}}}, "easiest_uniform_route": {"r²SCAN+rVV10": "with the layers changing roles", "note": "r²SCAN+rVV10 counts the second band with the layers changing roles. The other methods have only the first bands."}, "lowest_free_path_found": {"search": "PET-MAD relaxed 14 paths, towards 3 reversed states. The one that was kept, by its r²SCAN+rVV10 top, began as the route across the cation planes, taken by single rows of oxygen. It has 10 high summits in PET-MAD, of which r²SCAN+rVV10 refined 1. No path began from the second, lower band with the layers changing roles, which might have led to a lower one.", "barrier_meV_per_formula_unit": {"r²SCAN+rVV10": 29.2, "r²SCAN": 26.7, "PBEsol": 22.1, "LDA": 25.6, "HSE06": 33.1}, "PET-MAD": {"deepest_well_on_the_way_under_both_polar_states_meV_per_formula_unit": 38}, "r²SCAN+rVV10": {"barrier_eV_per_cell": 0.93, "barrier_over_the_lowest_uniform_one": 0.65, "rows_of_oxygen_at_the_top": {"under a fifth of the way": 0, "on their way": 5, "over four fifths of the way": 3}}, "top": {"r²SCAN+rVV10": {"a_b_c_A": [5.314, 5.022, 5.099], "angles_deg": [92.0, 91.1, 91.5], "volume_per_cation_site_A3": 33.98, "by_element": {"Lu": {"coordination": 6.3, "bond_A": 2.211, "bader_charge_e": 2.2}, "Hf": {"coordination": 6.6, "bond_A": 2.13, "bader_charge_e": 2.72}, "O": {"coordination": 3.4, "bond_A": 2.132, "bader_charge_e": -1.37}}, "mean_anion_shifts_from_fluorite_A": {"tetragonal_along_a": 0.287, "polar_along_c": 0.747, "antipolar_along_c": 0.741}, "mean_stress_in_the_plane_GPa": 3.2}, "gap_eV": {"r²SCAN+rVV10": 4.27, "HSE06": 5.43}}}, "changes": {"from": "HfO2 with Lu on 6.25% of the cation sites and compensating vacancies on 1.56% of the O sites, as a (111) film at 0% biaxial strain", "the barrier to uniform reversal by the tetragonal structure, in meV per formula unit": {"r²SCAN+rVV10": -16.3, "r²SCAN": -19.1, "PBEsol": -15.7, "LDA": -13.0, "HSE06": -11.9, "methods_agree_on_the_sign": "yes"}, "the barrier to uniform reversal with the layers changing roles, in meV per formula unit": "Not compared, as the two cases' bands pass by different structures halfway.", "the barrier to uniform reversal across the cation planes, in meV per formula unit": {"r²SCAN+rVV10": 9.5, "r²SCAN": 9.2, "PBEsol": 8.2, "LDA": 10.0, "HSE06": 9.7, "methods_agree_on_the_sign": "yes"}, "the barrier on the lowest free path found, in meV per formula unit": {"r²SCAN+rVV10": -18.8, "r²SCAN": -19.7, "PBEsol": -21.4, "LDA": -21.0, "HSE06": -10.5, "methods_agree_on_the_sign": "yes"}, "the polarisation that reverses by the tetragonal structure, in μC/cm²": {"r²SCAN+rVV10": -5.3, "r²SCAN": -5.7, "PBEsol": -5.1, "LDA": -4.5, "methods_agree_on_the_sign": "yes"}, "the polarisation that reverses across the cation planes, in μC/cm²": {"r²SCAN+rVV10": 3.1, "r²SCAN": 3.4, "PBEsol": 2.9, "LDA": 2.5, "methods_agree_on_the_sign": "yes"}}, "r²SCAN+rVV10_structure_at_the_top_by_the_tetragonal_structure": {"cell_A": [[10.477, -0.072, -0.189], [-0.209, 10.187, -0.189], [-0.209, -0.072, 10.148]], "fractional_positions": {"Lu": "0.9879 0.0101 0.0283; 0.2486 0.5082 0.2784", "Hf": "0.9934 0.0029 0.5267; 0.0182 0.2489 0.2736; 0.9971 0.2596 0.7762; 0.9948 0.5110 0.0301; 0.9968 0.4997 0.5234; 0.0166 0.7544 0.2698; 0.0016 0.7528 0.7761; 0.2541 0.9962 0.2687; 0.2527 0.9874 0.7615; 0.2337 0.2322 0.0055; 0.2406 0.2368 0.5256; 0.2525 0.4936 0.7675; 0.2435 0.7453 0.0161; 0.2428 0.7376 0.5263; 0.4883 0.0082 0.0231; 0.4948 0.0088 0.5259; 0.5126 0.2449 0.2789; 0.5068 0.2595 0.7686; 0.5059 0.5120 0.0124; 0.4946 0.5084 0.5197; 0.5084 0.7478 0.2726; 0.5082 0.7597 0.7652; 0.7547 0.9987 0.2705; 0.7567 0.9972 0.7644; 0.7360 0.2449 0.0247; 0.7493 0.2406 0.5212; 0.7549 0.4987 0.2687; 0.7573 0.5027 0.7672; 0.7413 0.7524 0.0208; 0.7507 0.7393 0.5161", "O": "0.1481 0.1276 0.1518; 0.1016 0.1115 0.3958; 0.1464 0.1108 0.6453; 0.0946 0.1318 0.8955; 0.1070 0.3730 0.1351; 0.1603 0.3588 0.3941; 0.0941 0.3620 0.6362; 0.1553 0.3702 0.8838; 0.1446 0.6305 0.1434; 0.1026 0.6184 0.3994; 0.1481 0.6125 0.6483; 0.0940 0.6237 0.8979; 0.1003 0.8729 0.1393; 0.1736 0.8592 0.3823; 0.0955 0.8600 0.6296; 0.1575 0.8632 0.8784; 0.3915 0.1529 0.1378; 0.3546 0.1358 0.3967; 0.3950 0.1274 0.6500; 0.3383 0.1101 0.8980; 0.4162 0.3936 0.3602; 0.3483 0.3785 0.6330; 0.3991 0.3686 0.9008; 0.3985 0.6111 0.1440; 0.3626 0.6463 0.4014; 0.3971 0.6255 0.6478; 0.3471 0.6201 0.8972; 0.3432 0.8887 0.1277; 0.4222 0.8981 0.3703; 0.3519 0.8775 0.6308; 0.4062 0.8752 0.8826; 0.6404 0.1164 0.1478; 0.6060 0.1123 0.3982; 0.6461 0.1276 0.6492; 0.5859 0.1329 0.9002; 0.5782 0.3662 0.1308; 0.6689 0.3550 0.3762; 0.5947 0.3721 0.6285; 0.6542 0.3784 0.8836; 0.6504 0.6206 0.1437; 0.6051 0.6122 0.3930; 0.6485 0.6252 0.6446; 0.5982 0.6312 0.8921; 0.5866 0.8631 0.1274; 0.6682 0.8527 0.3741; 0.5987 0.8745 0.6313; 0.6561 0.8761 0.8829; 0.8849 0.1469 0.1519; 0.8534 0.1207 0.4033; 0.8968 0.1289 0.6474; 0.8376 0.1415 0.8909; 0.8380 0.3957 0.1228; 0.9129 0.3787 0.3789; 0.8467 0.3809 0.6349; 0.9080 0.3964 0.8801; 0.8975 0.6377 0.1472; 0.8543 0.6205 0.3994; 0.8984 0.6269 0.6452; 0.8464 0.6374 0.8949; 0.8394 0.8889 0.1322; 0.9162 0.8798 0.3799; 0.8456 0.8841 0.6252; 0.9019 0.8878 0.8712"}}, "notes_on_the_results": {"doubts": ["In LDA the band with the layers changing roles settled on another way than in r²SCAN+rVV10, so its top (41.3 meV per formula unit) isn't counted as this route's barrier.", "In PET-MAD the free path passes through a structure 38 meV per formula unit below both polar states. The barrier that is given counts from the start, and the climb out of that structure is larger."]}, "run_times": ["tighter r²SCAN+rVV10 relaxations of the phases in our DFT code, 6 runs (95 atoms): 58 to 136 s each on 8 vCPUs (AMD EPYC, AMD EPYC 9755).", "one route's r²SCAN+rVV10 relaxations and elastic bands in our DFT code, with starts and steps from PET-MAD, 5 runs (95 atoms): 782 to 1,933 s each on 8 vCPUs (AMD EPYC 9755).", "a search for paths with PET-MAD, and its r²SCAN+rVV10 saddles in our DFT code, 2 runs (95 atoms): 1,465 to 2,430 s each on 16 vCPUs (AMD EPYC 9755).", "r²SCAN+rVV10 single points in our DFT code, with a search for lower electronic states and Bader charges (95 atoms): 2,990 s on 8 vCPUs (AMD EPYC 9755).", "the phases, bands and saddle relaxed again in r²SCAN, in our DFT code, with steps from PET-MAD (95 atoms): 2,362 s on 8 vCPUs (AMD EPYC 9755).", "tighter r²SCAN relaxations of the phases in our DFT code (95 atoms): 303 s on 8 vCPUs (AMD EPYC 9755).", "r²SCAN single points in our DFT code, with a search for lower electronic states (95 atoms): 1,084 s on 8 vCPUs (AMD EPYC 9755).", "the phases, bands and saddle relaxed again in PBEsol, in our DFT code, with steps from PET-MAD (95 atoms): 1,744 s on 8 vCPUs (AMD EPYC 9755).", "tighter PBEsol relaxations of the phases in our DFT code (95 atoms): 329 s on 8 vCPUs (AMD EPYC 9755).", "PBEsol single points in our DFT code, with a search for lower electronic states (95 atoms): 381 s on 8 vCPUs (AMD EPYC 9755).", "the phases, bands and saddle relaxed again in LDA, in our DFT code, with steps from PET-MAD (95 atoms): 2,384 s on 8 vCPUs (AMD EPYC 9755).", "tighter LDA relaxations of the phases in our DFT code (95 atoms): 238 s on 8 vCPUs (AMD EPYC 9755).", "LDA single points in our DFT code, with a search for lower electronic states (95 atoms): 257 s on 8 vCPUs (AMD EPYC 9755).", "HSE06 single points in our DFT code, with a search for lower electronic states, 2 runs (95 atoms): 83 to 87 s each on one H100.", "r²SCAN+rVV10 single points in our DFT code, with a search for lower electronic states and Berry phases (95 atoms): 3,490 s on 8 vCPUs (AMD EPYC 9755).", "r²SCAN single points in our DFT code, with a search for lower electronic states and Berry phases (95 atoms): 3,019 s on 8 vCPUs (AMD EPYC 9755).", "PBEsol single points in our DFT code, with a search for lower electronic states and Berry phases (95 atoms): 775 s on 8 vCPUs (AMD EPYC 9755).", "LDA single points in our DFT code, with a search for lower electronic states and Berry phases (95 atoms): 826 s on 8 vCPUs (AMD EPYC 9755).", "r²SCAN+rVV10 single points in our DFT code, with a search for lower electronic states (95 atoms): 313 s on 8 vCPUs (AMD EPYC 9755)."]}